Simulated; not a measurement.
{"material": "amorphous Ga₂Zr₂O₇ on Si", "family": "amorphous insulators on silicon, germanium and other cubic channels", "design": {"channel": "Si", "host": "Ga", "guest": "Zr", "share": 0.5, "nitrogen": 0}, "what": "one cell of amorphous Ga₂Zr₂O₇", "formula": "Ga20Zr20O70", "method": "Quenched from the melt with the learned potential PET-MAD, which also gave the vibrations, and relaxed with its cell in r²SCAN (our DFT code). The gap with vibrations is from one snapshot, so its difference from the gap at rest is noisy. A gap is at Γ. It passes over one filled level for every 20 anions, and up to as many empty ones that are spread over fewer than ten atoms. The optical permittivity is from r²SCAN in VASP.", "check_against_measurements": {"summary": "This method failed its check, against internal photoemission from one group on 12 channels and photoemission from seven groups on silicon. Between channels, a change in the insulator's conduction edge over the channel's valence edge was 0.68 eV off (root mean square), where 0.5 was allowed and predicting no change gives 0.70. A change of insulator was 0.69 eV off for electrons, against 0.64, and 0.87 for holes, against 0.92. Without silica, both were about twice as far off as predicting no change. Against internal photoemission, the conduction edges of insulators other than silica lay 0.5 eV too low on silicon, on average, and 0.5 eV too high on germanium. Barriers for holes were 0.7 eV too high on average, and Al₂O₃'s and HfO₂'s on silicon 0.9 to 2.3 eV too high. Nine of the alloy channels weren't compared, SiGe among them. The channel's gap, which the barrier for electrons subtracts, is unchecked, as are the density, the permittivity and the bonds.", "properties": {}}, "caveats": ["By our own rule, a cell is partly crystallised if its cations' strongest Bragg peak is over half a perfect crystal's. Glassy ones have 0.15 to 0.4 of it, and some lie between.", "The hybrid's gaps of these glasses can miss those of real films by about 2 eV either way. Silica's is 9.9 eV against a measured 8.9 (Afanas'ev and Stesmans, 2000)."], "quench_ps": 14.1, "partly_crystallised": false, "density_g_cm3": 4.923, "optical_permittivity_zz": 3.807, "gap_ev": {"r2scan": 3.881, "hse06": 4.982, "dielectric_dependent_pbe0": 5.853, "dielectric_dependent_pbe0_with_vibrations": 5.723}, "cations": {"Ga": {"anions_around": 4.3, "median_bond_angstrom": 1.871}, "Zr": {"anions_around": 6.5, "median_bond_angstrom": 2.138}}, "largest_force_left_ev_angstrom": 0.041, "structure_from_learned_potential": {"lattice_angstrom": [[11.382, 0.0, 0.0], [0.0, 11.382, 0.0], [0.0, 0.0, 11.382]], "sites_fractional": [["O", 0.0673, 0.3002, 0.4826], ["Zr", 0.8384, 0.0164, 0.6578], ["O", 0.4351, 0.8305, 0.2457], ["O", 0.8953, 0.4377, 0.1079], ["O", 0.0783, 0.5345, 0.5659], ["Zr", 0.6745, 0.2008, 0.1247], ["Zr", 0.6731, 0.4215, 0.6356], ["Zr", 0.8567, 0.7653, 0.9615], ["Zr", 0.5738, 0.31, 0.8837], ["O", 0.4453, 0.4297, 0.1978], ["Ga", 0.975, 0.2934, 0.0823], ["O", 0.6544, 0.5787, 0.7333], ["O", 0.1079, 0.728, 0.6937], ["O", 0.8858, 0.4179, 0.3766], ["O", 0.4864, 0.0862, 0.5415], ["O", 0.5221, 0.6518, 0.0539], ["Ga", 0.5209, 0.9665, 0.2134], ["O", 0.8449, 0.1915, 0.056], ["O", 0.7605, 0.0841, 0.4829], ["O", 0.3046, 0.2053, 0.3687], ["Ga", 0.8652, 0.7586, 0.2702], ["Ga", 0.8079, 0.4868, 0.9745], ["Ga", 0.7349, 0.917, 0.4042], ["O", 0.2332, 0.0596, 0.9733], ["O", 0.2563, 0.4567, 0.3721], ["O", 0.5029, 0.2507, 0.0647], ["O", 0.955, 0.1635, 0.3431], ["Ga", 0.608, 0.1442, 0.4405], ["O", 0.7878, 0.8684, 0.5501], ["O", 0.736, 0.6313, 0.9514], ["Zr", 0.9113, 0.2814, 0.7806], ["Ga", 0.3409, 0.0775, 0.4681], ["O", 0.3169, 0.9284, 0.4074], ["O", 0.6671, 0.2914, 0.5046], ["O", 0.0122, 0.951, 0.6598], ["Zr", 0.6121, 0.9846, 0.9265], ["O", 0.5953, 0.9869, 0.3605], ["Ga", 0.8895, 0.0496, 0.9733], ["O", 0.6742, 0.0174, 0.7303], ["O", 0.2205, 0.869, 0.1209], ["Ga", 0.2297, 0.5218, 0.5134], ["O", 0.8389, 0.8317, 0.7661], ["O", 0.2211, 0.1036, 0.5702], ["O", 0.2226, 0.9074, 0.7914], ["Zr", 0.2799, 0.7324, 0.7297], ["Ga", 0.5588, 0.4978, 0.1007], ["Ga", 0.1185, 0.9521, 0.027], ["Ga", 0.3432, 0.9456, 0.9036], ["O", 0.1384, 0.0436, 0.2938], ["O", 0.8852, 0.6315, 0.6554], ["O", 0.639, 0.0297, 0.1239], ["Zr", 0.8515, 0.2565, 0.4663], ["O", 0.3847, 0.0629, 0.2017], ["Ga", 0.2709, 0.9564, 0.2507], ["Zr", 0.7344, 0.729, 0.6558], ["O", 0.4253, 0.6154, 0.7439], ["O", 0.9058, 0.7447, 0.121], ["O", 0.6002, 0.8087, 0.7959], ["O", 0.4781, 0.6226, 0.3775], ["O", 0.2989, 0.6343, 0.1814], ["O", 0.7752, 0.9287, 0.9747], ["O", 0.4689, 0.919, 0.0206], ["O", 0.7076, 0.7662, 0.3215], ["Zr", 0.0334, 0.5575, 0.754], ["Ga", 0.1851, 0.2027, 0.9055], ["O", 0.9866, 0.6807, 0.8783], ["O", 0.4877, 0.4712, 0.9227], ["O", 0.7594, 0.271, 0.2621], ["O", 0.5149, 0.3613, 0.7208], ["O", 0.8751, 0.918, 0.3129], ["Zr", 0.3546, 0.4493, 0.7844], ["O", 0.3037, 0.3036, 0.8691], ["Ga", 0.9774, 0.0261, 0.2627], ["Zr", 0.5494, 0.6506, 0.8659], ["O", 0.8489, 0.394, 0.6044], ["O", 0.0366, 0.2587, 0.9388], ["Zr", 0.4142, 0.778, 0.4615], ["O", 0.1304, 0.1562, 0.7595], ["O", 0.4576, 0.0137, 0.811], ["O", 0.2993, 0.6657, 0.5391], ["O", 0.0062, 0.9078, 0.9194], ["Zr", 0.1264, 0.2283, 0.3332], ["O", 0.3709, 0.8585, 0.6269], ["O", 0.6466, 0.154, 0.9312], ["Ga", 0.0067, 0.8262, 0.7706], ["O", 0.6748, 0.5281, 0.231], ["Zr", 0.9158, 0.55, 0.4952], ["O", 0.1055, 0.2907, 0.1766], ["O", 0.3523, 0.7661, 0.9043], ["O", 0.289, 0.401, 0.6174], ["O", 0.7272, 0.3306, 0.7895], ["O", 0.2122, 0.5581, 0.796], ["Zr", 0.376, 0.7529, 0.0912], ["Ga", 0.8005, 0.4248, 0.2415], ["Zr", 0.4118, 0.2452, 0.2147], ["Ga", 0.6417, 0.6235, 0.3634], ["O", 0.5699, 0.7993, 0.5472], ["Ga", 0.1568, 0.0131, 0.6896], ["O", 0.5517, 0.207, 0.2956], ["O", 0.0603, 0.3711, 0.7281], ["O", 0.9348, 0.665, 0.3741], ["O", 0.8795, 0.1058, 0.8228], ["O", 0.9118, 0.1813, 0.6214], ["Zr", 0.1625, 0.277, 0.6244], ["Ga", 0.3631, 0.5373, 0.288], ["O", 0.91, 0.4536, 0.858], ["O", 0.9967, 0.0299, 0.102], ["Zr", 0.5269, 0.9464, 0.6605], ["O", 0.6749, 0.3954, 0.0262], ["O", 0.7132, 0.5746, 0.5042]]}, "structure_after_r2scan": {"lattice_angstrom": [[11.529, -0.132, -0.206], [-0.132, 11.345, 0.225], [-0.206, 0.225, 11.199]], "sites_fractional": [["O", 0.083, 0.3094, 0.4912], ["Zr", 0.8349, 0.015, 0.652], ["O", 0.4329, 0.8154, 0.2572], ["O", 0.9001, 0.4375, 0.1048], ["O", 0.0841, 0.5417, 0.5639], ["Zr", 0.6752, 0.1961, 0.1314], ["Zr", 0.6737, 0.4198, 0.63], ["Zr", 0.8617, 0.7657, 0.9598], ["Zr", 0.5822, 0.3048, 0.8824], ["O", 0.4476, 0.4214, 0.1989], ["Ga", 0.9783, 0.2955, 0.0855], ["O", 0.6573, 0.5833, 0.728], ["O", 0.1088, 0.7305, 0.6963], ["O", 0.8925, 0.4254, 0.369], ["O", 0.4853, 0.0855, 0.5487], ["O", 0.5167, 0.6501, 0.0496], ["Ga", 0.509, 0.9586, 0.215], ["O", 0.8483, 0.1861, 0.0764], ["O", 0.7557, 0.0871, 0.4687], ["O", 0.3149, 0.2058, 0.3645], ["Ga", 0.8618, 0.7724, 0.2688], ["Ga", 0.8117, 0.4819, 0.9662], ["Ga", 0.73, 0.9255, 0.3925], ["O", 0.2288, 0.0552, 0.9733], ["O", 0.253, 0.45, 0.3709], ["O", 0.5061, 0.2439, 0.0588], ["O", 0.962, 0.1756, 0.3458], ["Ga", 0.6025, 0.1409, 0.446], ["O", 0.7927, 0.8709, 0.5376], ["O", 0.7401, 0.6258, 0.954], ["Zr", 0.9127, 0.2797, 0.7713], ["Ga", 0.34, 0.0763, 0.474], ["O", 0.3181, 0.9296, 0.4095], ["O", 0.6619, 0.2907, 0.5055], ["O", 0.0048, 0.9489, 0.6524], ["Zr", 0.6098, 0.9773, 0.9455], ["O", 0.5788, 0.9738, 0.3704], ["Ga", 0.8836, 0.0568, 0.98], ["O", 0.6771, 0.0174, 0.7183], ["O", 0.2151, 0.8634, 0.1343], ["Ga", 0.2291, 0.5271, 0.5065], ["O", 0.834, 0.8239, 0.7607], ["O", 0.223, 0.1157, 0.5694], ["O", 0.2289, 0.9198, 0.7746], ["Zr", 0.279, 0.7416, 0.7334], ["Ga", 0.5563, 0.4924, 0.0958], ["Ga", 0.1155, 0.9416, 0.0284], ["Ga", 0.3382, 0.9528, 0.9039], ["O", 0.1362, 0.0527, 0.3011], ["O", 0.8935, 0.6286, 0.6498], ["O", 0.6383, 0.0222, 0.1362], ["Zr", 0.8465, 0.2614, 0.4566], ["O", 0.3784, 0.0578, 0.1991], ["Ga", 0.2575, 0.9622, 0.2562], ["Zr", 0.7446, 0.7212, 0.6338], ["O", 0.4253, 0.6284, 0.7595], ["O", 0.9085, 0.7439, 0.1241], ["O", 0.5881, 0.8215, 0.8297], ["O", 0.4819, 0.6127, 0.3802], ["O", 0.2978, 0.6157, 0.1725], ["O", 0.7784, 0.9271, 0.9797], ["O", 0.4643, 0.9171, 0.0358], ["O", 0.705, 0.7692, 0.3129], ["Zr", 0.0393, 0.5568, 0.7578], ["Ga", 0.1731, 0.1973, 0.9049], ["O", 0.9812, 0.6724, 0.8781], ["O", 0.4938, 0.4621, 0.9276], ["O", 0.7577, 0.2761, 0.2694], ["O", 0.5169, 0.3678, 0.7215], ["O", 0.8648, 0.9343, 0.2984], ["Zr", 0.3585, 0.4567, 0.7888], ["O", 0.2842, 0.3004, 0.845], ["Ga", 0.9773, 0.0421, 0.2607], ["Zr", 0.5663, 0.6503, 0.8674], ["O", 0.848, 0.3931, 0.5983], ["O", 0.0312, 0.2531, 0.942], ["Zr", 0.4237, 0.7777, 0.4582], ["O", 0.1122, 0.1536, 0.7574], ["O", 0.462, 0.0186, 0.8205], ["O", 0.3024, 0.6692, 0.53], ["O", 0.0098, 0.8952, 0.9148], ["Zr", 0.1374, 0.241, 0.3433], ["O", 0.3764, 0.8562, 0.6243], ["O", 0.6546, 0.1484, 0.9376], ["Ga", 0.0028, 0.8204, 0.7652], ["O", 0.6749, 0.5277, 0.2244], ["Zr", 0.924, 0.5519, 0.4907], ["O", 0.1106, 0.2964, 0.179], ["O", 0.323, 0.7806, 0.9153], ["O", 0.2962, 0.4166, 0.6197], ["O", 0.7299, 0.3279, 0.7866], ["O", 0.2167, 0.5593, 0.8018], ["Zr", 0.3696, 0.748, 0.095], ["Ga", 0.8017, 0.4296, 0.2325], ["Zr", 0.4143, 0.2367, 0.2087], ["Ga", 0.6404, 0.6224, 0.3527], ["O", 0.5746, 0.7922, 0.563], ["Ga", 0.1449, 0.0194, 0.6795], ["O", 0.5562, 0.197, 0.2912], ["O", 0.061, 0.3733, 0.7276], ["O", 0.9356, 0.6835, 0.3806], ["O", 0.8784, 0.1048, 0.8234], ["O", 0.905, 0.1799, 0.6141], ["Zr", 0.1755, 0.2852, 0.6397], ["Ga", 0.3672, 0.5254, 0.2886], ["O", 0.9118, 0.4479, 0.8539], ["O", 0.0014, 0.0247, 0.0985], ["Zr", 0.5265, 0.9417, 0.6738], ["O", 0.6814, 0.3887, 0.0276], ["O", 0.7179, 0.5754, 0.4973]]}, "run_times": ["r²SCAN and HSE06 on the channel's crystal in our DFT code (8 atoms): 26 s on 16 vCPUs (Intel Xeon).", "melt, quench and vibrations of the glass with PET-MAD, 6 runs (110 atoms): 1,661 to 1,994 s each on 4 vCPUs (AMD EPYC).", "r²SCAN relaxation of the glass in our DFT code, 6 runs (110 atoms): 145 to 671 s each on 16 vCPUs (AMD EPYC, Intel Xeon).", "levels of the glass in our DFT code, once with HSE06 and twice with dielectric-dependent PBE0, 6 runs (110 atoms): 253 to 833 s each on 16 vCPUs (AMD EPYC, Intel Xeon).", "melt and quench of the insulator on the channel with PET-MAD, 10 runs (225 atoms): 524 to 4,263 s each on 16 vCPUs (AMD EPYC, Intel Xeon).", "r²SCAN relaxation of the stack in our DFT code, 10 runs (225 atoms): 113 to 406 s each on 16 vCPUs (AMD EPYC, Intel Xeon)."]}